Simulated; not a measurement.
{"formula": "TbN", "space_group": "Fm-3m", "property": "lattice thermal conductivity", "of": {"temperature_K": 600}, "method": {"name": "the phonons' Boltzmann equation with three-phonon, four-phonon and isotope scattering, and wave-like tunnelling between branches, on forces from r²SCAN", "program": "Our DFT code, phono3py 4.13 and FourPhonon 1.3, with our own scripts for the force constants", "known_error": "In our test of r²SCAN near 300 K on 7 crystals with such strongly damped phonons, it was typically a factor of 1.4 from the measured value, and mostly too low."}, "notes": ["In our runs in r²SCAN the transverse optical mode of such rare-earth nitrides was soft, and imaginary in LaN, NdN and SmN, whose measured structures are cubic. Other calculations also find cubic LaN unstable at 0 K, but stable at 500 K (Chen et al., arXiv:2104.12879). So the real mode may be much stiffer at room temperature, and any value that rests on it is doubtful.", "The conductivity is a mean over directions, for the perfect lattice as it is at 0 K, whether or not that survives to this temperature.", "The force constants were fitted to the forces in 72 randomly displaced supercells, with Born charges found by perturbation theory in our DFT code with r²SCAN.", "The strongest bonds set the cubic forces' share, which says little of a loosely held atom.", "The carriers' medians are weighted by the heat that each mode carries, and that of the free path needn't be the product of the other two. These medians follow whichever modes still carry the heat, so more scattering can raise them.", "Branches are counted from the lowest at each wavevector.", "The phonons' mesh has 9,261 wavevectors, and a listed mode's share of the heat is that of all its equivalent wavevectors together. The modes nearest Γ also stand for the longer waves that the mesh misses, so their shares, and those of the lowest frequencies, depend on the mesh. The four-phonon rates are sampled at random, so the lifetime and share of a mode that is scattered mostly that way can be far off.", "Tunnelling between branches is in the conductivity, and is left out of the shares of the heat and of the medians.", "The 4f levels of Tb, which scatter phonons and hold heat in a real crystal, are left out.", "Wavevectors q are in the reciprocal axes of the conventional cell.", "Our tests of these vibrations against measurement had no crystal with a partly filled 4f shell in the core.", "The remaining notes are on the crystal's structure and ground state.", "Tb is calculated as trivalent, with its 4f electrons held in the core, so their moment and levels are left out. Its PAW file is pslibrary's, regenerated with an added f projector that was set by agreement with VASP."], "caution": "Some of these results are doubtful; see the notes after them.", "structure": {"cell": {"a": 4.926}, "sites": [["Tb", "4a", 0, 0, 0], ["N", "4b", 0.5, 0.5, 0.5]], "relaxed_in": "r²SCAN", "starting_structure": "a measured one from the Crystallography Open Database"}, "values": {"conductivity_W_per_m_K": 7.4, "isotopically_pure_conductivity_W_per_m_K": 7.5, "conductivity_in_100_nm_grains_W_per_m_K": 6.2, "frequency_below_which_heat_is_carried_in_100_nm_grains_cm-1": {"50%": 125, "90%": 351}, "percent_of_heat_by_the_lowest_three_branches_in_100_nm_grains": 79, "lattice_thermal_diffusivity_mm2_per_s": 2.8, "isochoric_heat_capacity_MJ_per_m3_K": 2.65, "heat_carriers": {"median_free_path_nm": 7.9, "median_speed_km_per_s": 2.9, "median_lifetime_ps": 3.1, "percent_of_heat_capacity_that_carries_half_the_heat": 6.2}, "frequency_below_which_heat_is_carried_cm-1": {"50%": 115, "90%": 340}, "percent_of_heat_by_frequency_cm-1": {"0 to 50": 16, "50 to 100": 23, "100 to 150": 33, "150 to 200": 9, "200 to 250": 2, "250 to 300": 1, "300 to 350": 7, "350 to 400": 5, "over 400": 4}, "percent_of_heat_by_branch": {"1": 16, "2": 35, "3": 32, "4": 6, "5": 8, "6": 4}, "modes_that_carry_the_most_heat": [{"branch": 3, "at": "q = (1/21, 1/21, 1/21)", "equivalent_wavevectors": 8, "frequency_cm-1": 33, "speed_km_per_s": 5.9, "lifetime_ps": 39, "percent_of_heat": 4.0}, {"branch": 1, "at": "q = (2/21, 0, 0)", "equivalent_wavevectors": 6, "frequency_cm-1": 23, "speed_km_per_s": 3.3, "lifetime_ps": 90, "percent_of_heat": 2.1}, {"branch": 2, "at": "q = (2/21, 0, 0)", "equivalent_wavevectors": 6, "frequency_cm-1": 23, "speed_km_per_s": 3.3, "lifetime_ps": 90, "percent_of_heat": 2.1}, {"branch": 2, "at": "q = (2/21, 2/21, 0)", "equivalent_wavevectors": 12, "frequency_cm-1": 31, "speed_km_per_s": 3.2, "lifetime_ps": 48, "percent_of_heat": 1.7}, {"branch": 3, "at": "q = (2/21, 2/21, 0)", "equivalent_wavevectors": 12, "frequency_cm-1": 53, "speed_km_per_s": 5.7, "lifetime_ps": 12, "percent_of_heat": 1.4}, {"branch": 3, "at": "q = (1/7, 1/21, 1/21)", "equivalent_wavevectors": 24, "frequency_cm-1": 62, "speed_km_per_s": 5.5, "lifetime_ps": 6.7, "percent_of_heat": 1.3}, {"branch": 3, "at": "q = (1/7, 1/7, 1/21)", "equivalent_wavevectors": 24, "frequency_cm-1": 81, "speed_km_per_s": 5.4, "lifetime_ps": 7.4, "percent_of_heat": 1.3}, {"branch": 3, "at": "q = (5/21, 1/7, 1/21)", "equivalent_wavevectors": 48, "frequency_cm-1": 106, "speed_km_per_s": 4.8, "lifetime_ps": 4.4, "percent_of_heat": 1.2}], "heat_capacity_weighted_anharmonic_linewidth_percent_of_frequency": 4.6, "cubic_forces_at_classical_thermal_displacements_percent_of_harmonic": 17, "four_phonon_percent_of_heat_carrying_phonons_scattering": 23, "tunnelling_percent_of_conductivity": 3}, "ground_state": {"method": "r²SCAN", "program": "our DFT code", "energy_above_hull_meV_per_atom": 0, "magnetic_order_without_4f_moments": "none"}, "notes_on_the_results": {"notes": ["The conductivity would be 37% higher without four-phonon scattering, and 6% lower in the relaxation-time approximation.", "Our own correction for the longest sound waves, which phono3py's mesh samples poorly, gives 5% of the conductivity.", "The grains' walls are taken to scatter every phonon. The conductivity in grains includes 0.22 W/(m K) of tunnelling, which was calculated again with the walls' scattering added to the modes' widths.", "By the fitted force constants, the lowest optical mode at Γ is 151 cm⁻¹, with 92% of its kinetic energy on N; and the lowest mode of the waves that double the cell, at L, is 99 cm⁻¹, moving the atoms mostly across the wavevector, with 100% of its kinetic energy on Tb. A mode can be low because its atoms are heavy, so these shares needn't show which atom is held most loosely.", "At 600 K its phonons are strongly damped. Heat then also shifts their frequencies, which is left out, and can change the value by a third or more.", "A separate calculation of its harmonic spectrum, by frozen waves, found no imaginary mode at its own wavevectors.", "The remaining notes are on the crystal's structure and ground state.", "In r²SCAN, a gap as narrow as this crystal's is often half the real one, or less."]}, "run_times": {"this_property": ["Drawing of randomly displaced supercells: 1 s on 4 vCPUs (AMD EPYC).", "Our DFT code, r²SCAN single point, 62 runs: from 9 s (20 atoms, 4×4×4 k-mesh) to 33 s (30 atoms, 120 k-points) on 16 vCPUs (AMD EPYC), summing to 15 min.", "Our DFT code, r²SCAN single point, 14 runs: from 16 s (18 atoms, 48 k-points) to 33 s (18 atoms, 63 k-points) on 4 vCPUs (AMD EPYC), summing to 5.9 min.", "Our DFT code, r²SCAN DFPT permittivity and Born charges with their ground state (2 atoms, 11×11×11 k-mesh, 16×16×16 k-mesh for the field's response in a reduced basis, 22×22×22 k-mesh for the sum of the electric susceptibility): 50 s on 4 vCPUs (AMD EPYC).", "phono3py and FourPhonon, phonon Boltzmann transport with three-phonon scattering and randomly sampled four-phonon processes, after a fit of force constants to given forces (2 atoms, 9,261 three-phonon q-points): 2.0 min on 16 vCPUs (AMD EPYC).", "Together these used 5.1 vCPU-hours."]}}